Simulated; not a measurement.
{"formula": "La3SbO3", "space_group": "C2/m", "property": "self-trapping of a carrier as a small polaron", "of": {"carrier": "hole"}, "method": {"name": "r²SCAN supercell at one k-point, searched from several distortions in PBEsol, with the carrier's self-interaction avoided by taking its energy from an orbital of the distorted, neutral cell and its forces from a run with a twentieth of it", "program": "VASP 6.6.1, with our DFT code for the permittivities", "known_error": "In 34 cases in oxides and halides, of which only three were free holes, it agreed with measurement on whether a carrier traps itself."}, "notes": ["Only a few of the crystal's bonds and sites were distorted, so a trap elsewhere isn't ruled out.", "The values leave out spin–orbit coupling."], "structure": {"cell": {"a": 13.893, "b": 4.123, "c": 12.379, "beta": 118.66}, "sites": [["La", "4i", 0.1192, 0, 0.4442], ["La", "4i", 0.1279, 0, 0.8989], ["La", "4i", 0.3462, 0, 0.7933], ["Sb", "4i", 0.377, 0, 0.317], ["O", "4i", 0.064, 0, 0.2024], ["O", "4i", 0.3104, 0, 0.589], ["O", "4i", 0.3392, 0, 0.9883]], "relaxed_in": "r²SCAN", "starting_structure": "a measured one from the Crystallography Open Database"}, "values": {"trapping_energy_eV": 0.0}, "ground_state": {"method": "r²SCAN", "program": "our DFT code", "energy_above_hull_meV_per_atom": 0, "magnetic_order": "none"}, "notes_on_the_results": {"notes": ["The supercell has 70 atoms, and its images lie 12.4 Å apart. In that cell, at one mean-value k-point, away from Γ, VASP relaxed six starting distortions with PBEsol, in which none bound the hole, and then the likeliest of them with r²SCAN. In r²SCAN, at that k-point, the undistorted cell's highest filled orbital is 62% on Sb, 32% on La and 6% on O, counting only what lies within spheres about the atoms.", "No self-trapped hole was found. From the likeliest starting structure it spread too far to count as localised in both functionals, even when the forces that it exerts on the atoms were artificially increased. So the trapping energy is given as 0. A large polaron, wider than the cell, isn't ruled out.", "A starting distortion around a single atom was calculated for Sb, La and O. A lower state may have been missed, since the starting structures covered two of the three sites of La and one of the three sites of O.", "The remaining notes are on the crystal's structure and ground state.", "At its size, the gap in r²SCAN is typically 20 to 40% too narrow, by our tests, and can be under half the real one."]}, "run_times": {"this_property": ["Our DFT code, r²SCAN DFPT Γ-point phonons, permittivity and Born charges with their ground state (14 atoms, 80 k-points, 405-point k-mesh for the density and further k-points of its own for the field's response): 3.0 min on 16 vCPUs (AMD EPYC)."]}}